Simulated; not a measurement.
{"formula": "CoSb2O6", "space_group": "P4_2/mnm", "property": "surface energy and band edges", "of": {"face": "(0 0 1)", "terminations": ["SbO2, with SbO2 at 1.46 Å beneath it as cut", "CoO2, with SbO2 at 1.60 Å beneath it as cut"]}, "method": {"name": "r²SCAN+U (U = 2.3 eV on Co) on a slab, with HSE06 for the band edges that are marked so", "program": "dft", "known_error": "Magnets with a gap are untested, and on ten faces of other crystals ionisation energies were on average 0.8 eV too low in r²SCAN and 0.4 eV off in HSE06, and up to 1.7 and 1.1 too low. No slab in those tests had a U."}, "notes": ["The slab was started in the crystal's magnetic order, and no other was tried at the face.", "The band edges are the crystal's own, and leave out the face's states in the gap, which either side may hold.", "The moments are sizes, for each element's outermost atoms, however deep those lie. Each is within a sphere whose radius is about 0.4 of its atom's shortest bond, so a change in that bond at the face changes the value by that alone.", "The cut breaks 9.2 Co–O (2.08 Å) and 9.2 Sb–O (2.00 Å) bonds per nm², for the two new faces together.", "The slab's two sides differ, so its energy and stress are their means, and any pair of numbers is in the order of the terminations.", "In the slab's middle, the orbitals that have a U started from the crystal's own filling. Near its faces they went on from a thinner slab's, which had started from that too. The free atoms were slightly shaken. The outer ions' other fillings weren't searched, and one may lie lower.", "The slab is bare and stoichiometric. A learned potential (PET-OMat) chose its cut and starting positions, from which r²SCAN+U relaxed it, with its middle held. A reconstruction may have been missed.", "The values leave out spin–orbit coupling.", "The remaining notes are on the crystal's structure and ground state.", "In our tests on oxides, the gap in r²SCAN with a U missed measured ones by 0.5 eV on average, and was about as often too wide as too narrow.", "r²SCAN+U can choose the wrong magnetic order, or give one to a crystal that really has none."], "caution": "Some of these results are doubtful; see the notes after them.", "values": {"mean_surface_energy_J_per_m2": 2.01, "ionisation_energy_eV": [5.95, 6.51], "electron_affinity_eV": [4.77, 5.33], "ionisation_energy_hse06_eV": [6.3, 6.82], "electron_affinity_hse06_eV": [4.43, 4.95], "empty_surface_states_below_conduction_bottom_eV": 0.79, "mean_tensile_surface_stress_averaged_over_directions_N_per_m": 1.9, "outer_atoms_move_out_from_slab_middle_A": [{"Sb": -0.1, "O": 0.05}, {"Co": -0.22, "O": -0.07}], "moment_within_spheres_of_topmost_atoms_μB": [{"Co": 2.62}, {"Co": 1.92}], "their_moment_within_spheres_in_the_crystal_μB": [{"Co": 2.61}, {"Co": 2.61}]}, "structure": {"cell": {"a": 4.671, "c": 9.327}, "sites": [["Co", "2a", 0, 0, 0], ["Sb", "4e", 0, 0, 0.3322], ["O", "4f", 0.3105, 0.3105, 0], ["O", "8j", 0.3011, 0.3011, 0.3266]], "relaxed_in": "r²SCAN+U (U = 2.3 eV on Co)", "starting_structure": "a measured one from the Crystallography Open Database", "slab": {"atoms": 108, "thickness_A": 28.0, "surface_cell": {"a": 4.67, "b": 9.34, "gamma": 90.0}}}, "ground_state": {"method": "r²SCAN+U", "program": "dft", "energy_above_hull_meV_per_atom": 0, "magnetic_order": "antiferromagnetic"}, "notes_on_the_results": {"notes": ["In HSE06 the crystal and the slab may have their open shells in different states, so its band edges are less sure.", "Another cut of this face gives 1.69 J/m²."]}, "run_times": {"this_property": ["The learned potential PET-OMat, first guess at the structure, which DFT may not use (36 atoms): 11 s on 4 vCPUs (Intel Xeon).", "The learned potential PET-OMat, screening and relaxations of candidate slabs, 4 runs: from 56 s (at most 96 atoms, 1 face) to 4.9 min (at most 200 atoms, 8 faces) on 16 vCPUs, summing to 9.3 min.", "r²SCAN+U relaxation in a fixed cell, 11 runs (spin-polarised): from 68 s (36 atoms, 45 k-points, 5 steps) to 17 min (144 atoms, 4 k-points, cell with vacuum, 6 steps) on 16 vCPUs (AMD EPYC), summing to 62 min.", "r²SCAN+U single point, 16 runs (spin-polarised): from 27 s (36 atoms, 45 k-points) to 13 min (144 atoms, 12 k-points, cell with vacuum) on 16 vCPUs (AMD EPYC), summing to 49 min.", "r²SCAN+U single point with band energies, 4 runs (spin-polarised): from 29 s (36 atoms, 45 k-points, bands at 1 k-point) to 9.0 min (108 atoms, 15 k-points, bands at 22 k-points, cell with vacuum) on 16 vCPUs (AMD EPYC), summing to 25 min.", "HSE06 single point (36 atoms, 45 k-points, spin-polarised): 2.4 min on 16 vCPUs (AMD EPYC).", "HSE06 single point, unfinished, 2 runs (72 atoms, 6 k-points, spin-polarised, cell with vacuum): 15 h each on 16 vCPUs (AMD EPYC).", "HSE06 single point, with its SCF unconverged (72 atoms, 8 k-points, spin-polarised, cell with vacuum): 17 min on 32 vCPUs (AMD EPYC).", "HSE06 single point (72 atoms, 8 k-points, spin-polarised, cell with vacuum): 4.0 h on 32 vCPUs (AMD EPYC).", "Together these used 656 vCPU-hours.", "These runs were for 4 cuts of its faces together."]}}